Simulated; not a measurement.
{"material": "amorphous Hf₆₇Si₁₄Ba₁₃Al₆ oxide", "nominal_atomic_percent": {"Al": 2.11, "Ba": 4.58, "Hf": 23.59, "O": 64.79, "Si": 4.93}, "how_its_cells_were_made": "The learned potential PET-MAD-S 1.6 cooled 6 melts of about 100 atoms (starting temperature 4000 to 4500 K) at 89 to 99 K/ps, with its pressure corrected to DFT's, to 45% of their starting temperature, and then to 300 K in a few ps. VASP, in r²SCAN+rVV10 without spin, then relaxed each glass's atoms and volume at 0 K. Springs kept the hot anions from pairing. So fast a quench leaves more disorder than a real glass has, and the composition may really crystallise or unmix.", "cell": "Number 2 of 6. One cell's values scatter about the glass's.", "atoms_in_the_cell": {"Al": 2, "Ba": 4, "Hf": 24, "O": 65, "Si": 5}, "structure": {"method": "A learned potential's quench, last relaxed in r²SCAN+rVV10 by our DFT code.", "cubic_cell_side_angstrom": 11.07, "positions_angstrom": {"Al": [[7.77, 9.46, 3.18], [6.62, 9.06, 8.91]], "Ba": [[4.98, 1.38, 7.89], [0.77, 1.96, 7.45], [5.08, 6.11, 7.56], [8.12, 3.9, 6.83]], "Hf": [[3.04, 4.01, 10.28], [10.71, 7.93, 2.77], [5.42, 7.82, 1.15], [5.14, 4.92, 2.25], [3.23, 8.63, 9.03], [6.62, 4.31, 10.39], [1.02, 5.73, 8.19], [8.91, 4.5, 1.7], [1.51, 4.72, 2.04], [8.55, 6.82, 9.62], [8.31, 9.6, 0.31], [10.77, 5.7, 5.23], [1.07, 8.64, 5.86], [8.77, 8.43, 6.18], [10.42, 2.82, 3.74], [7.6, 6.14, 4.09], [1.41, 11.07, 2.53], [8.3, 1.34, 9.68], [4.14, 1.82, 2.03], [7.14, 1.75, 1.73], [3.32, 10.73, 5.16], [3.45, 7.3, 3.98], [2.22, 7.6, 0.93], [11.01, 8.9, 9.13]], "O": [[3.73, 8.44, 2.25], [0.56, 6.54, 1.68], [5.47, 0.76, 1.13], [8.93, 1.22, 7.71], [9.15, 6.47, 2.71], [3.38, 2.02, 9.94], [2.08, 5.58, 0.05], [2.83, 0.71, 6.64], [3.2, 5.95, 2.36], [10.44, 9.02, 7.15], [1.72, 3.96, 8.79], [6.83, 9.14, 1.71], [1.48, 8.5, 10.32], [0.8, 4.49, 4.02], [1.06, 6.7, 6.44], [8.77, 2.51, 2.72], [7.13, 4.72, 2.65], [3.3, 0.54, 3.37], [10.84, 4.56, 6.87], [10.35, 7.99, 4.82], [7.96, 3.09, 0.36], [1.31, 10.2, 4.52], [4.21, 3.74, 3.66], [10.5, 6.8, 8.87], [4.58, 3.46, 6.44], [7.57, 8.25, 4.43], [9.27, 9.33, 2.23], [9.92, 1.72, 5.41], [7.26, 10.6, 9.45], [6.97, 8.15, 10.44], [8.58, 10.39, 5.78], [10.79, 3.85, 1.76], [9.61, 8.26, 10.66], [3.27, 8.7, 5.49], [8.23, 0.52, 0.55], [2.83, 3.36, 1.24], [5.66, 5.91, 0.54], [6.24, 4.97, 5.13], [5.64, 6.82, 3.08], [5.08, 8.71, 8.22], [0.02, 0.5, 1.13], [5.83, 1.92, 3.45], [10.2, 2.02, 10.04], [1.67, 9.18, 7.83], [8.69, 6.38, 5.9], [6.98, 2.69, 9.1], [1.06, 9.08, 1.88], [5.53, 3.29, 1.1], [1.26, 0.49, 9.83], [0.87, 1.67, 3.38], [8.39, 5.55, 0.05], [5.34, 11.0, 5.27], [7.87, 8.16, 8.0], [7.41, 0.07, 3.44], [7.3, 5.45, 8.81], [3.84, 5.76, 5.21], [10.01, 10.57, 9.94], [7.3, 1.56, 5.68], [3.65, 10.53, 9.68], [4.78, 4.41, 9.53], [9.26, 4.5, 4.36], [3.95, 7.91, 10.84], [2.77, 6.67, 8.5], [2.73, 0.54, 0.96], [1.45, 7.38, 4.01]], "Si": [[8.75, 0.87, 6.14], [10.93, 0.7, 10.65], [2.81, 0.59, 10.41], [4.68, 4.33, 5.12], [6.41, 0.83, 4.49]]}}, "density": {"method": "The volume that VASP's r²SCAN+rVV10 gave after the learned potential's quench.", "known_error": "It was 4% from the measured density (root mean square) in 45 oxide glasses and dense films.", "g_per_cm3": 7.43}, "thermal_conductivity": {"method": "Calculated by the harmonic theory of Allen and Feldman, in r²SCAN+rVV10 without spin, by our plane-wave PAW DFT code. That relaxed the cell's atoms again at its volume, to 0.003 eV/Å, and found its force constants by perturbation theory, at 500 eV and Γ. They were interpolated to 4×4×4 wavevectors, with the long-ranged forces of the Born charges. A mode's diffusivity sums its couplings to the others by the heat flux, and we gave that sum's delta function a Gaussian's standard deviation of 1.1 meV, which is four spacings of the lower half of the modes. The modes have Bose–Einstein statistics, and the structure is frozen at every temperature. Anharmonicity, the long free paths of sound waves, any electrons' heat and a film's interfaces are left out.", "known_error": "It usually reads low, and it failed its check on films. For about 55 bulk oxide glasses at room temperature, it gave a median 0.8 of the measured value, and 0.65 to 1.1 for eight in ten. About a quarter of those were measured as diffusivities, which we multiplied by our own heat capacities. For 19 oxide and nitride films the median was 0.8 too, but that range was 0.5 to 1.6, and it predicted the changes between one laboratory's films no better than assuming none. In–Zn and In–Ga–Zn oxides read 0.45 to 0.75, and no oxide of Hf or Zr could be checked. Other temperatures are nearly unchecked, and the cold values can be much lower still, as Si₃N₄'s was at 100 K.", "at_300_k_w_per_m_k": 0.673, "along_x_y_and_z_at_300_k_w_per_m_k": [0.728, 0.639, 0.652], "by_temperature_w_per_m_k": {"100 K": 0.343, "150 K": 0.464, "200 K": 0.556, "250 K": 0.624, "300 K": 0.673, "400 K": 0.736, "500 K": 0.771, "600 K": 0.793}}, "dielectric_response": {"method": "Perturbation theory in r²SCAN+rVV10 by our DFT code, on a shifted 2×2×2 mesh, with the ions' part from the harmonic modes at Γ. One soft mode can dominate that part in a cell.", "known_error": "These weren't themselves checked against measurements. In 356 oxide cells both constants were a median 2% above those of a method in VASP, whose static constant erred by about 25% against measured oxides. That one was 1.6 to 1.8 times too high for five of nine films with much La or Zr, and only 0.4 to 0.6 of the four highest measured constants, those of Nb₂O₅, SrTa₂O₆, LaLuO₃ and a bismuth borate.", "electronic_dielectric_constant": 3.71, "static_dielectric_constant": 15.0, "mean_born_charges_e": {"Al": 2.86, "Ba": 2.83, "Hf": 4.76, "O": -2.29, "Si": 3.45}}, "run_times": ["r²SCAN+rVV10 relaxation, perturbation theory with a field and Allen–Feldman sums in our DFT code (100 atoms): 709 s on 16 vCPUs (AMD EPYC)."]}